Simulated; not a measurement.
{"material": "amorphous Hf₆₁Si₂₄Zr₁₅ oxynitride with 23% N", "nominal_atomic_percent": {"Hf": 21.83, "N": 14.77, "O": 49.44, "Si": 8.59, "Zr": 5.37}, "how_its_cells_were_made": "The learned potential PET-MAD-S 1.6 cooled 6 melts of about 97 atoms (starting temperature 4100 to 4400 K) at 91 to 97 K/ps, with its pressure corrected to DFT's, to 45% of their starting temperature, and then to 300 K in a few ps. VASP, in r²SCAN+rVV10 without spin, then relaxed each glass's atoms and volume at 0 K. Springs kept the hot anions from pairing. So fast a quench leaves more disorder than a real glass has, and the composition may really crystallise or unmix.", "cell": "Number 4 of 6. One cell's values scatter about the glass's.", "atoms_in_the_cell": {"Hf": 22, "N": 16, "O": 50, "Si": 9, "Zr": 6}, "structure": {"method": "A learned potential's quench, last relaxed in r²SCAN+rVV10 by our DFT code.", "cubic_cell_side_angstrom": 10.909, "positions_angstrom": {"Hf": [[2.36, 0.94, 2.79], [0.7, 9.2, 9.16], [9.26, 10.84, 10.19], [9.79, 10.43, 3.29], [6.2, 8.67, 6.6], [9.19, 2.62, 5.3], [5.83, 4.96, 9.18], [6.97, 10.59, 1.37], [2.63, 9.96, 6.06], [2.85, 6.52, 0.11], [10.87, 7.49, 3.88], [4.56, 5.54, 6.07], [7.77, 8.08, 9.51], [0.51, 5.09, 5.89], [4.15, 9.1, 1.29], [2.94, 2.47, 7.44], [0.78, 2.03, 10.51], [3.07, 7.13, 3.95], [4.38, 9.76, 9.06], [6.59, 8.15, 3.53], [9.19, 2.33, 1.72], [6.26, 5.8, 1.29]], "N": [[4.53, 5.34, 10.82], [3.63, 0.83, 8.69], [7.55, 6.49, 2.78], [2.06, 6.0, 9.17], [7.73, 9.65, 10.72], [4.98, 2.21, 10.77], [2.93, 2.99, 2.99], [1.41, 5.95, 4.14], [0.44, 10.63, 10.72], [9.65, 9.1, 8.95], [10.74, 4.05, 9.62], [5.35, 10.06, 2.61], [10.0, 6.6, 5.65], [10.84, 8.95, 2.32], [2.09, 1.06, 6.24], [5.55, 3.82, 1.92]], "O": [[0.21, 3.57, 4.63], [6.13, 9.92, 4.99], [0.65, 10.04, 7.14], [3.52, 10.72, 4.32], [3.82, 3.6, 5.93], [0.43, 7.46, 7.75], [2.34, 3.31, 9.7], [5.45, 1.52, 4.09], [1.82, 8.55, 4.81], [2.6, 8.59, 8.11], [10.23, 1.16, 6.12], [2.34, 1.67, 0.84], [2.88, 7.52, 2.02], [5.18, 10.3, 10.9], [7.15, 3.67, 10.4], [7.6, 1.89, 6.33], [10.21, 5.79, 2.76], [7.91, 9.5, 2.88], [7.66, 4.78, 8.18], [3.79, 8.25, 10.37], [2.53, 6.31, 6.5], [0.61, 0.63, 3.33], [8.72, 1.18, 8.54], [2.05, 4.94, 1.14], [5.28, 6.27, 7.78], [8.09, 7.38, 7.57], [9.0, 1.59, 3.59], [5.4, 7.52, 1.9], [4.16, 5.41, 3.98], [4.44, 9.73, 6.92], [9.57, 2.01, 10.6], [2.36, 10.06, 1.63], [9.91, 9.16, 4.88], [7.75, 10.1, 7.01], [8.36, 4.16, 1.83], [0.64, 1.46, 8.48], [0.17, 2.93, 1.59], [9.62, 4.04, 6.83], [4.73, 7.59, 5.17], [8.55, 4.46, 4.42], [6.22, 0.86, 8.47], [4.9, 3.23, 8.35], [9.15, 0.23, 1.42], [6.08, 8.75, 8.66], [7.31, 7.51, 5.32], [6.3, 4.8, 5.59], [1.19, 8.17, 10.89], [1.48, 4.02, 7.44], [7.05, 6.42, 10.42], [7.18, 1.7, 1.28]], "Si": [[2.02, 7.05, 7.86], [0.9, 9.43, 1.04], [1.33, 4.48, 9.05], [8.67, 5.27, 2.98], [7.54, 0.74, 7.47], [5.17, 10.85, 4.08], [0.6, 0.8, 6.99], [4.98, 1.74, 9.15], [6.27, 2.88, 0.66]], "Zr": [[8.05, 5.62, 6.27], [9.01, 3.39, 8.93], [1.12, 4.28, 2.88], [3.57, 3.45, 0.83], [4.73, 3.41, 3.89], [9.68, 8.43, 6.77]]}}, "density": {"method": "The volume that VASP's r²SCAN+rVV10 gave after the learned potential's quench.", "known_error": "It was 4% from the measured density (root mean square) in 45 oxide glasses and dense films.", "g_per_cm3": 7.36}, "thermal_conductivity": {"method": "Calculated by the harmonic theory of Allen and Feldman, in r²SCAN+rVV10 without spin, by our plane-wave PAW DFT code. That relaxed the cell's atoms again at its volume, to 0.003 eV/Å, and found its force constants by perturbation theory, at 500 eV and Γ. They were interpolated to 4×4×4 wavevectors, with the long-ranged forces of the Born charges. A mode's diffusivity sums its couplings to the others by the heat flux, and we gave that sum's delta function a Gaussian's standard deviation of 1.2 meV, which is four spacings of the lower half of the modes. The modes have Bose–Einstein statistics, and the structure is frozen at every temperature. Anharmonicity, the long free paths of sound waves, any electrons' heat and a film's interfaces are left out.", "known_error": "It usually reads low, and it failed its check on films. For about 55 bulk oxide glasses at room temperature, it gave a median 0.8 of the measured value, and 0.65 to 1.1 for eight in ten. About a quarter of those were measured as diffusivities, which we multiplied by our own heat capacities. For 19 oxide and nitride films the median was 0.8 too, but that range was 0.5 to 1.6, and it predicted the changes between one laboratory's films no better than assuming none. In–Zn and In–Ga–Zn oxides read 0.45 to 0.75, and no oxide of Hf or Zr could be checked. Other temperatures are nearly unchecked, and the cold values can be much lower still, as Si₃N₄'s was at 100 K.", "at_300_k_w_per_m_k": 0.782, "along_x_y_and_z_at_300_k_w_per_m_k": [0.741, 0.803, 0.802], "by_temperature_w_per_m_k": {"100 K": 0.389, "150 K": 0.533, "200 K": 0.642, "250 K": 0.723, "300 K": 0.782, "400 K": 0.858, "500 K": 0.901, "600 K": 0.928}}, "dielectric_response": {"method": "Perturbation theory in r²SCAN+rVV10 by our DFT code, on a shifted 2×2×2 mesh, with the ions' part from the harmonic modes at Γ. One soft mode can dominate that part in a cell.", "known_error": "These weren't themselves checked against measurements. In 356 oxide cells both constants were a median 2% above those of a method in VASP, whose static constant erred by about 25% against measured oxides. That one was 1.6 to 1.8 times too high for five of nine films with much La or Zr, and only 0.4 to 0.6 of the four highest measured constants, those of Nb₂O₅, SrTa₂O₆, LaLuO₃ and a bismuth borate.", "electronic_dielectric_constant": 4.56, "static_dielectric_constant": 18.9, "mean_born_charges_e": {"Hf": 4.87, "N": -2.88, "O": -2.45, "Si": 3.47, "Zr": 5.0}}, "run_times": ["r²SCAN+rVV10 relaxation, perturbation theory with a field and Allen–Feldman sums in our DFT code (103 atoms): 815 s on 16 vCPUs (AMD EPYC)."]}